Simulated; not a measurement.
{"formula": "NaLi3Np2S6", "space_group": "C2/m", "property": "effective masses", "method": {"name": "r²SCAN without spin–orbit coupling or phonons, as the bare bands' conductivity masses, averaged over each edge's carriers at 300 K", "program": "The DFT code and BoltzTraP2 26.3.1"}, "notes": ["A carrier's mass is the harmonic mean over directions.", "The distance to the next band is the least at one k-point, among the states within 0.1 eV of the edge.", "The masses are averaged over magnetic domains.", "The moments are held in their order, which a real crystal may have lost at 300 K. Another order, even of nearly the same energy, can halve or double a heavy mass.", "Values are capped at 50 mₑ. A heavier mass is only rough, and the interpolation's noise can make it far too light.", "In reality an actinide's 5f bands are much changed by spin–orbit coupling and by correlation, which are left out, so the figures for any edge that is made of them are only a rough guide.", "The remaining notes are on the crystal's structure and ground state.", "A partly filled 5f shell has several states in r²SCAN, and a calculation can end in one that is up to 0.1 eV per atom above the lowest, with another gap and another ranking of the magnetic orders.", "The ground state's moments on neptunium are the spins alone, without the orbital moments that spin–orbit coupling brings. The real moments on neptunium, and their order, may be quite different, or they may vanish.", "r²SCAN puts the filled 5f levels of neptunium too high and the empty ones too low, so the real gap may be much wider than r²SCAN's.", "With spin–orbit coupling a gap in r²SCAN is usually too narrow, so it needn't be nearer the real one than the gap without.", "r²SCAN can choose the wrong magnetic order, or give one to a crystal that really has none."], "caution": "Some of these results are doubtful; see the notes after them.", "values": {"electron_mass_mₑ": 29, "electron_masses_by_direction_mₑ": {"at 21° from [101]": 16, "along b": 29, "at 19° from [10−1]": "over 50"}, "electron_density_of_states_mass_mₑ": 14, "effective_density_of_conduction_states_at_300_K_per_cm3": 1.4e+21, "distance_to_the_next_conduction_band_of_its_spin_eV": 0.07, "hole_mass_mₑ": 3.3, "hole_masses_by_direction_mₑ": {"along b": 1.6, "at 15° from [10−1]": 6.8, "at 25° from [101]": 7.0}, "hole_density_of_states_mass_mₑ": 3.5, "effective_density_of_valence_states_at_300_K_per_cm3": 1.6e+20, "distance_to_the_next_valence_band_of_its_spin_eV": 0.0}, "structure": {"cell": {"a": 16.39, "b": 3.972, "c": 7.802, "beta": 101.75}, "sites": [["Na", "2a", 0, 0, 0], ["Li", "2c", 0, 0, 0.5], ["Li", "4i", 0.3403, 0, 0.1604], ["Np", "4i", 0.3406, 0, 0.6783], ["S", "4i", 0.1689, 0, 0.5723], ["S", "4i", 0.1747, 0, 0.0949], ["S", "4i", 0.4991, 0, 0.7358]], "relaxed_in": "r²SCAN", "starting_structure": "a calculated one from the Alexandria database"}, "ground_state": {"method": "r²SCAN", "program": "dft", "energy_above_hull_meV_per_atom": 43, "magnetic_order": "antiferromagnetic"}, "notes_on_the_results": {"notes": ["Electrons: 15.8 mₑ at 21° from [101], 28.9 along b and 200 at 19° from [10−1], with a harmonic mean of 29.1. Their density-of-states mass, with all bands and valleys, is 14.4 mₑ. At the edge's own wavevector, the next band of its spin lies 0.26 eV higher. Among the states within 0.1 eV of the edge, that vertical distance falls to about 0.07 eV.", "The gap of these bands, 1.00 eV, is well under HSE06's, 2.10, so their edges may be other states than the real ones, or have other shapes.", "The magnetic cell is twice as large as the crystal's primitive cell. That folds the bands, so the next band can be the same one, brought from another wavevector."], "on_the_method": {"known_error": "We have no test on magnets or on bands as narrow as its electrons' and holes', whose masses depend strongly on the functional, and whose real carriers often hop as small polarons."}}, "run_times": {"this_property": ["r²SCAN single point with band energies, 5 runs (24 atoms, 144 k-points, spin-polarised): from 3.6 min (bands at 62 k-points) to 11 min (bands at 296 k-points) on 16 vCPUs, summing to 38 min.", "BoltzTraP2, band interpolation and Boltzmann transport (24 atoms, 24 bands, 519 irreducible k-points): 9 s on 4 vCPUs (AMD EPYC).", "Together these used 10 vCPU-hours."]}}